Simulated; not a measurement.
{"formula": "C6H6N2O4S", "space_group": "P2_1", "property": "effective masses", "method": {"name": "r²SCAN+rVV10 without spin–orbit coupling or phonons, as the bare bands' conductivity masses, averaged over each edge's carriers at 300 K", "program": "The DFT code and BoltzTraP2 26.3.1"}, "notes": ["A carrier's mass is the harmonic mean over directions.", "The distance to the next band is the least at one k-point, among the states within 0.1 eV of the edge.", "A density-of-states mass gives the effective density of states at 300 K, and can lie under the conductivity mass where a band isn't parabolic.", "Coordinates of k are in the reciprocal axes of the conventional cell.", "The remaining notes are on the crystal's structure and ground state.", "In a crystal of molecules, the gap in r²SCAN+rVV10 was typically 35 to 45% narrower than by G₀W₀ in our tests."], "structure": {"cell": {"a": 6.777, "b": 7.993, "c": 7.457, "beta": 108.54}, "sites": [["C", "2a", 0.0283, 0, 0.2886], ["C", "2a", 0.084, 0.3004, 0.31], ["C", "2a", 0.1027, 0.8185, 0.8348], ["C", "2a", 0.1473, 0.1391, 0.37], ["C", "2a", 0.1587, 0.5233, 0.8564], ["C", "2a", 0.2259, 0.6835, 0.9198], ["H", "2a", 0.0806, 0.875, 0.3372], ["H", "2a", 0.1747, 0.4094, 0.3725], ["H", "2a", 0.2526, 0.4155, 0.9186], ["H", "2a", 0.3706, 0.7043, 0.0323], ["H", "2a", 0.4122, 0.7193, 0.6122], ["H", "2a", 0.4456, 0.5061, 0.6421], ["O", "2a", 0.0649, 0.1056, 0.8135], ["O", "2a", 0.3331, 0.0055, 0.0295], ["O", "2a", 0.3913, 0.9527, 0.6346], ["O", "2a", 0.4296, 0.2608, 0.6638], ["N", "2a", 0.172, -0.0113, 0.8971], ["N", "2a", 0.4312, 0.6069, 0.5551], ["S", "2a", 0.3917, 0.1134, 0.547]], "relaxed_in": "r²SCAN+rVV10", "starting_structure": "one from the Crystallography Open Database, whose cell is measured, but whose atoms' places may be assumed or poorly refined"}, "values": {"electron_mass_mₑ": 10, "electron_masses_by_direction_mₑ": {"along b": 7.5, "at 12° from the normal to the ab plane": 10, "at 12° from a": 15}, "electron_density_of_states_mass_mₑ": 10, "effective_density_of_conduction_states_at_300_K_per_cm3": 8.3e+20, "conduction_bottom_at": "zone-boundary point k = (0, 0, 0.5)", "distance_to_the_next_conduction_band_eV": 0.0, "hole_mass_mₑ": 8.5, "hole_masses_by_direction_mₑ": {"at 7° from the normal to the bc plane": 4.8, "along b": 9.8, "at 7° from c": 23}, "hole_density_of_states_mass_mₑ": 6.5, "effective_density_of_valence_states_at_300_K_per_cm3": 4.2e+20, "valence_top_at": "zone-boundary point k = (0, 0, 0.5)", "distance_to_the_next_valence_band_eV": 0.0}, "ground_state": {"method": "r²SCAN+rVV10", "program": "dft", "energy_above_hull_meV_per_atom": 393, "magnetic_order": "none"}, "notes_on_the_results": {"notes": ["The remaining notes are on the crystal's structure and ground state.", "Its volume ends 7% smaller than in the measured structure from which it began. The calculation leaves out thermal and zero-point expansion."], "on_the_method": {"known_error": "We have no test on crystals of molecules or on bands as narrow as its electrons' and holes', whose masses depend strongly on the functional, and whose real carriers often hop as small polarons."}}, "run_times": {"this_property": ["r²SCAN+rVV10 single point with band energies, 7 runs (38 atoms, 24 k-points): from 6 s (bands at 1 k-point) to 60 s (bands at 273 k-points) on 16 vCPUs (AMD EPYC), summing to 4.1 min.", "BoltzTraP2, band interpolation and Boltzmann transport (38 atoms, 8 bands, 685 irreducible k-points): 19 s on 4 vCPUs (Intel Xeon).", "Together these used 67 vCPU-minutes."]}}